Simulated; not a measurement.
{"formula": "Na2Se", "space_group": "Fm-3m", "property": "relaxed structure and ground state", "method": {"name": "vdW-DF2", "program": "VASP 6.6.1", "in_general": "The crystal is relaxed with density functional theory in VASP, a plane-wave PAW code, using vdW-DF2, a nonlocal van der Waals functional, with spin. DFT starts from a learned potential's guess (PET-MAD or PET-OMat) where that lies near the starting structure, and from the starting structure too where the guess goes far. A few collinear magnetic orders are tried wherever a moment survives, and the relaxation keeps the starting symmetry unless such an order lowers it. All this is at 0 K, for perfectly ordered crystals, without zero-point energy, spin–orbit coupling or a Hubbard U. VASP gives the energies, forces and stresses, and our own optimiser moves the atoms and the cell, with the stress corrected for the finite cutoff."}, "structure": {"cell": {"a": 6.887}, "sites": [["Na", "8c", 0.25, 0.25, 0.25], ["Se", "4a", 0, 0, 0]], "relaxed_in": "vdW-DF2", "starting_structure": "a measured one from the Crystallography Open Database", "before_relaxation": {"space_group": "Fm-3m", "cell": {"a": 6.809}, "sites": [["Na", "8c", 0.25, 0.25, 0.25], ["Se", "4a", 0, 0, 0]]}}, "values": {"volume_Å3_per_atom": 27.22, "density_g_per_cm3": 2.54, "formation_energy_eV_per_atom": -1.218, "band_gap_eV": 1.84, "least_direct_gap_eV": 1.84, "magnetic_order": "none"}, "measured": ["Measured at an unlisted temperature: a = 6.809 Å (Zintl et al., Zeitschrift für Elektrochemie und angewandte physikalische Chemie 40, 588, 1934; COD 1011378). Cells that old were often given in kX units, and so may be 0.2% too short. The relaxed volume is 3.5% larger."], "notes_on_the_results": {"notes": ["Relaxed Na₂Se: space group Fm-3m, 3 atoms in the primitive cell, 27.22 Å³ per atom, 2.54 g/cm³", "Neighbours: Na has 4 Se at 2.98 Å [NaSe₄ tetrahedron]. Se has 8 Na at 2.98 Å [SeNa₈ cube]. The shortest Na–Na distance is 3.44 Å.", "Formation energy: −1.218 eV per atom, from bcc Na (space group Im-3m) and trigonal Se (space group P3_121).", "Magnetism: no moments survive from a start with parallel spins.", "Band gap (vdW-DF2): 1.84 eV, direct, at Γ."]}, "run_times": {"this_calculation": ["VASP, vdW-DF2 single point, 2 runs (3 atoms): 14 s (6×6×6 k-mesh) and 17 s (4×4×4 k-mesh, spin-polarised, light settings) on 16 vCPUs (AMD EPYC).", "The learned potential PET-OMat, finite-difference Hessian to precondition DFT's relaxation (3 atoms): 7 s on 4 vCPUs (AMD EPYC).", "VASP, vdW-DF2 relaxation (3 atoms, 4×4×4 k-mesh, 3 steps): 34 s on 16 vCPUs (AMD EPYC).", "VASP, vdW-DF2 single point with band energies (3 atoms, 5×5×5 k-mesh, bands at 56 k-points): 18 s on 16 vCPUs (Intel Xeon).", "Together these used 23 vCPU-minutes."]}}